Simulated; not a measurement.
{"property": "XPS core-level shifts at a defect", "host": "bulk 2H-WSe₂", "formula": "WSe2", "space_group": "P6_3/mmc", "defect": "a vacancy of W next to a vacancy of W", "symbol": "v_W–v_W(0)", "charge": 0, "series": ["Core-level shifts of the host's atoms around native defects in bulk 2H-WSe₂"], "method": "Every value is calculated by DFT, and not measured, in the plane-wave PAW program VASP 6.6.1. The cell has 120 sites, on the measured lattice (Schutte et al., Journal of Solid State Chemistry, 1987, doi:10.1016/0022-4596(87)90057-0), with one mean-value k-point, a cutoff of 320 eV and the PAW files Se_GW and W_sv. The start is the lowest state of this charge in an earlier search of many sites, shapes and spins, in r²SCAN and HSE06. Its relaxation is in the meta-GGA r²SCAN, as a closed shell. That state's bonds, charges and core levels are used to choose at most three atoms, within 5.5 Å of the defect. On that structure, r²SCAN, the screened hybrid HSE06 and the GGA PBEsol give each one's binding energy as the difference of two total energies (ΔSCF), without and with a whole core hole. Its electron leaves the cell, the valence electrons relax, and the atoms and the other core electrons are held. The hole has no spin, and there is no spin–orbit coupling. Such an energy holds a constant of the PAW file, so only its shift is given, from a reference in the same supercell. Our own code aligns each cell with the perfect one by its far atoms' core levels, and takes out the potential of a charged defect's images, as Kumagai and Oba's point charges (Phys. Rev. B 89, 195205) in the crystal's calculated static permittivity. Bader charges are from critic2, with the smooth valence density summed in the whole density's basins, so they can differ from all-electron ones. The warm-ups start from neutral atoms' density, which in a charged cell draws a harmless warning from VASP's mixer (BRMIX).", "definitions": "A positive shift is to a higher binding energy. It's that between two peaks of one sample, with one Fermi level, in the limit of few defects. A defect that moves the Fermi level also moves all the peaks together, which isn't counted. A charged defect's own potential is counted, with no screening by free carriers or by a nearby defect of the other sign. The initial-state part is from the Kohn–Sham core level in the ground state, and the screening part is the rest, which is negative where the electrons screen the hole better than at the reference. The final state is the one that an SCF with a closed shell reached, and there are no satellites, widths or intensities. Few atoms lie beside a dilute defect, so a shift doesn't show that its peak could be seen. A small v is a vacancy.", "lab_check": "This method missed its lab check, whose mark was a mean miss of 25%. On 36 shifts of a host's atom with one or two known bonds changed, r²SCAN's mean miss was 0.63 eV, or 56% of the measured shifts' mean size (59% in HSE06 and 52% in PBEsol). Of the 34 that were measured at 0.3 eV or more, it gave 33 the right sign and 1 almost no shift, but it gave the smaller shift of Si–H in silicon the wrong sign. All are lines of O, C, Si, Ge or As, so no metal's line was checked, and none was measured at a lone defect in a bulk crystal. They are of the same bond at a surface, at an interface or in a film, where its strain, screening and charge differ. Our shift was too large in 13 of the 14 where our defect was charged (mostly O–H), and too small in 15 of the 22 where it was neutral. On 6 shifts between two forms of a guest, mostly in heavily doped or implanted samples, r²SCAN's mean miss was 2.55 eV (89%), with every sign right. Most of that miss is from two shifts in SiO₂ between forms of opposite charge, which it made about 2.5 times too large.", "known_error": "In our tests in r²SCAN, a cell about twice as large moved 35 shifts at 16 charged defects by a mean 0.02 eV (1.5% of their mean size) and at most 0.08, and 12 shifts at 6 neutral ones by a mean 0.04 eV (6%) and at most 0.15, at a deep defect in silicon. A cutoff of 600 eV with harder PAW files for the light elements moved 20 shifts by a mean 0.01 eV (0.7%). Like atoms' core levels in the perfect cells differ by up to 0.04 eV, and mostly by under 0.01, so a shift of under 0.1 eV means little. Searching 61 defects again, with three times the random moves, found a lower state at 7 of their 183 stable charges (4%).", "lines": [{"line": "Se 3d", "atom": "Se2", "which": "the Se whose bonds the defect changes most, or one of several such, which is bonded to the defect's own Se", "neighbours_in_r²SCAN": "2 Se at 2.49 to 2.59 Å and 1 W at 2.51 Å", "Bader_charge_in_r²SCAN_e": -0.11, "against": "the line of Se in the perfect crystal", "shift_eV": {"r²SCAN": 0.21, "HSE06": 0.27, "PBEsol": 0.15}, "agreement_between_methods": "The three methods agree on the sign. They span 0.12 eV, or 57% of their mean size.", "parts_in_r²SCAN_eV": {"initial_state": 0.74, "screening": -0.53}, "alignment_and_images_included_in_r²SCAN_eV": -0.24, "reference_sites_in_r²SCAN": [{"neighbours": "3 W at 2.52 Å", "Bader_charge_e": -0.54}]}, {"line": "Se 3d", "atom": "Se5", "which": "of the Se at and around the defect, the one with the largest negative initial-state shift, which is on or near a site of its own, 2.5 Å from the nearest part of the defect", "neighbours_in_r²SCAN": "2 W at 2.47 to 2.54 Å", "Bader_charge_in_r²SCAN_e": -0.52, "against": "the line of Se in the perfect crystal", "shift_eV": {"r²SCAN": -1.05, "HSE06": -1.08, "PBEsol": -0.97}, "agreement_between_methods": "The three methods agree on the sign. They span 0.11 eV, or 11% of their mean size.", "parts_in_r²SCAN_eV": {"initial_state": -0.78, "screening": -0.27}, "alignment_and_images_included_in_r²SCAN_eV": -0.24, "reference_sites_in_r²SCAN": [{"neighbours": "3 W at 2.52 Å", "Bader_charge_e": -0.54}]}, {"line": "W 4f", "atom": "W12", "which": "of the W at and around the defect, the one with the largest initial-state shift, which is on or near a site of its own, 3.2 Å from the nearest part of the defect", "neighbours_in_r²SCAN": "6 Se at 2.47 to 2.55 Å", "Bader_charge_in_r²SCAN_e": 1.15, "against": "the line of W in the perfect crystal", "shift_eV": {"r²SCAN": 0.13, "HSE06": 0.18, "PBEsol": 0.09}, "agreement_between_methods": "The three methods don't settle the sign, as at least one is within 0.1 eV of zero. They span 0.09 eV, or 68% of their mean size.", "parts_in_r²SCAN_eV": {"initial_state": 0.23, "screening": -0.1}, "alignment_and_images_included_in_r²SCAN_eV": -0.24, "reference_sites_in_r²SCAN": [{"neighbours": "6 Se at 2.52 Å", "Bader_charge_e": 1.08}]}], "structure_in_r²SCAN": {"shape": "One Se lies between the sites, with 3 Se at 2.49 to 3.09 Å and 2 W at 2.49 to 3.38 Å. A 6-fold site of W is empty, 2.67 Å from the Se. A 3-fold site of Se is empty, 1.06 Å from the Se. A 6-fold site of W is empty, 1.52 Å from the Se. Of the host's other atoms, these have drawn together: Se–Se from 3.28 to 2.59 Å.", "largest_force_eV_per_Å": 0.03, "triplet_above_the_closed_shell_at_this_structure_and_k_point_eV": 0.44, "nearest_and_most_shifted_atoms": {"columns": "atom, x, y and z (Å from the defect's middle), Bader charge (e), and initial-state shift (eV; Se 3d and W 4f) from its own site in the perfect crystal, or for one of the defect's own atoms from its reference", "rows": ["Se1 -0.552 0.366 0.275 -0.12 +0.78", "Se2 0.928 0.407 -1.721 -0.11 +0.74", "Se3 3.369 0.536 0.908 -0.48 -0.41", "Se4 -3.015 0.480 -2.225 -0.48 -0.44", "Se5 1.712 -2.320 0.917 -0.52 -0.78", "Se6 -1.354 -2.347 -2.243 -0.52 -0.78", "W7 0.221 2.556 -0.635 +1.13 +0.19", "Se8 -3.045 0.534 1.062 -0.40 +0.10", "Se9 3.429 0.587 -2.354 -0.39 +0.19", "Se10 -1.433 -2.493 1.033 -0.48 -0.64", "Se11 1.799 -2.486 -2.356 -0.49 -0.66", "W12 5.063 -0.356 -0.651 +1.15 +0.23", "W13 -4.704 -0.372 -0.647 +1.15 +0.22", "Se14 -1.454 3.390 1.063 -0.53 +0.12", "W15 -3.057 2.432 -0.659 +1.14 +0.19", "W16 3.393 -3.332 -0.699 +1.18 +0.14"]}, "primitive_cell_Å": ["3.2820 0.0000 0.0000", "-1.6410 2.8423 0.0000", "0.0000 0.0000 12.9600"], "supercell_matrix": [[0, -4, 0], [1, 0, 1], [-5, -3, 0]], "nearest_image_Å": 13.1}, "run_times": ["r²SCAN relaxation in VASP, with core levels and a triplet's single point (118 atoms): 1,006 s on 16 vCPUs (AMD EPYC).", "r²SCAN relaxation of the perfect cell in VASP, with core levels (120 atoms): 341 s on 16 vCPUs (AMD EPYC).", "r²SCAN single point in VASP, and its Bader charges in critic2, 2 runs (118 to 120 atoms): 173 to 221 s each on 16 vCPUs (Intel Xeon).", "r²SCAN single points without a core hole and with each, in VASP, from a semilocal warm-up, 3 runs (118 to 120 atoms): 311 to 831 s each on 16 vCPUs (AMD EPYC).", "HSE06 single point without a core hole, in VASP, from a semilocal warm-up, 2 runs (118 to 120 atoms): 1,001 to 1,050 s each on 16 vCPUs (AMD EPYC).", "HSE06 single point with a core hole, in VASP, from a semilocal warm-up, 5 runs (118 to 120 atoms): 858 to 1,068 s each on 16 vCPUs (AMD EPYC, Intel Xeon).", "PBEsol single points without a core hole and with each, in VASP, from a semilocal warm-up, 3 runs (118 to 120 atoms): 219 to 291 s each on 16 vCPUs (AMD EPYC, Intel Xeon).", "PBEsol single point without a core hole, in VASP, from a semilocal warm-up (120 atoms): 109 s on 16 vCPUs (AMD EPYC)."]}